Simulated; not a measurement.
{"formula": "Ag5TeSe6", "space_group": "C2/m", "property": "relaxed structure and formation energy", "method": {"name": "r²SCAN", "program": "dft", "known_error": "On compounds other than oxides and halides in our tests, it missed measured formation enthalpies by 0.06 eV per atom and volumes by 1.6% on average. Its competing phases and elements may have used any of our builds. Put on one zero, their energies agreed within 0.13 meV per atom in nine of ten, but about one magnetic run in fifty ended in another state."}, "notes": ["A learned potential took the relaxation's first steps, and DFT finished it. No distortion of lower symmetry was looked for, except any that an order of spins or orbitals brings, so the crystal may be unstable against one.", "The values with spin–orbit coupling rest on a further run, with no atom moved. All the others leave it out.", "The hull is built from a list of measured and predicted phases of these elements, in the same method. Most of those were relaxed by a learned potential and then loosely by DFT, which in a few left the potential's cell as it was.", "In our tests the cohesive energies of 22 transition metals missed by 0.4 eV per atom on average, and a compound carries its elements' errors in proportion.", "The states at the Fermi level are averaged over about 0.1 eV.", "A label such as Ag1 counts that element's sites, in the structure's order.", "The formation energy is relative to fcc Ag, trigonal Te and trigonal Se.", "Our list of phases has no other structure of this formula, so none was compared."], "values": {"formation_energy_eV_per_atom": -0.077, "energy_above_hull_meV_per_atom": 20, "cohesive_energy_eV_per_atom": 2.73, "band_gap_eV": 0.0, "states_at_fermi_level_per_eV_per_atom": 0.52, "unenhanced_sommerfeld_coefficient_mJ_per_K2_per_mol_of_atoms": 1.23, "density_g_per_cm3": 7.23, "volume_Å3_per_atom": 21.82, "magnetic_order": "none", "formation_energy_with_spin_orbit_eV_per_atom": -0.073, "band_gap_with_spin_orbit_eV": 0.0, "states_at_fermi_level_with_spin_orbit_per_eV_per_atom": 0.52, "dimensions_of_bonding": 3, "is_polar": false, "nearest_neighbours_Å": {"Ag–Se": 2.64, "Te–Se": 2.8}, "neighbours": {"Ag1": "6 Se (4 at 2.79 and 2 at 2.86 Å) [AgSe₆ octahedron]", "Ag2": "6 Se (2 at 2.64, 2 at 2.83 and 2 at 2.85 Å) [AgSe₆ octahedron, angles 84 to 99°]", "Ag3": "6 Se (2 at 2.70, 2 at 2.73 and 2 at 3.03 Å) [AgSe₆ octahedron, uneven bonds, angles 83 to 95°]", "Te": "6 Se (4 at 2.80 and 2 at 2.82 Å) [TeSe₆ octahedron]", "Se1": "5 Ag (2 at 2.70, 2 at 2.83 and 1 at 2.86 Å) and 1 Te at 2.82 Å", "Se2": "5 Ag at 2.64 to 3.03 Å and 1 Te at 2.80 Å"}, "shortest_distances_of_other_pairs_Å": {"Ag–Ag": 3.69}, "lowest_mixture_of_other_formulas": [{"formula": "Ag2TeSe3", "space_group": "Cc", "share_of_atoms": 0.5, "formation_energy_eV_per_atom": -0.082, "structure_is_by_analogy": true}, {"formula": "AgSe2", "space_group": "Pnnm", "share_of_atoms": 0.25, "formation_energy_eV_per_atom": -0.088, "structure_is_by_analogy": true}, {"formula": "Ag2Se", "space_group": "P2_12_12_1", "share_of_atoms": 0.25, "formation_energy_eV_per_atom": -0.132, "structure_is_from": "the Materials Project"}], "energy_above_that_mixture_meV_per_atom": 20}, "structure": {"cell": {"a": 6.913, "b": 11.748, "c": 6.884, "beta": 110.48}, "sites": [["Ag", "2a", 0, 0, 0], ["Ag", "4g", 0, 0.3431, 0], ["Ag", "4h", 0, 0.1719, 0.5], ["Te", "2d", 0, 0.5, 0.5], ["Se", "4i", 0.2286, 0, 0.7255], ["Se", "8j", 0.2329, 0.3318, 0.7677]], "relaxed_in": "r²SCAN", "before_relaxation": {"source": "a calculated one from the Alexandria database", "space_group": "C2/m", "cell": {"a": 6.98, "b": 11.833, "c": 6.928, "beta": 110.49}, "sites": [["Ag", "2a", 0, 0, 0], ["Ag", "4g", 0, 0.3429, 0], ["Ag", "4h", 0, 0.1718, 0.5], ["Te", "2d", 0, 0.5, 0.5], ["Se", "4i", 0.228, 0, 0.7251], ["Se", "8j", 0.2318, 0.3314, 0.7688]]}}, "notes_on_the_results": {"notes": ["Through their 6 Se, Ag1 and Ag2 each share edges with 10 Ag and 2 Te, and corners with 4 Ag (Ag–Se–Ag 172 to 178°) and 2 Te. Through its 6 Se, Ag3 shares edges with 9 Ag and 3 Te, and corners with 6 Ag (Ag–Se–Ag 172 to 178°). Through its 6 Se, Te shares edges with 12 Ag, and corners with 6 Ag.", "The relaxed crystal is itself among the listed phases, one from Alexandria.", "No lower state came from starting with parallel or opposed spins."]}, "run_times": {"relaxation_and_ground_state": ["The learned potential PET-MAD, first guess at the structure, which DFT may not use (12 atoms): 10 s on 4 vCPUs (AMD EPYC).", "r²SCAN single point, 3 runs (12 atoms): from 16 s (32 k-points, spin-polarised) to 26 s (150 k-points, light settings) on 4 vCPUs (Intel Xeon), summing to 58 s.", "r²SCAN single point, 9 runs: from 5 s (12 atoms, 5×5×5 k-mesh, spin-polarised, light settings) to 27 s (24 atoms, 75 k-points, spin-polarised, light settings) on 16 vCPUs, summing to 2.3 min.", "r²SCAN relaxation (12 atoms, 160 k-points, 6 steps): 18 s on 16 vCPUs (Intel Xeon).", "r²SCAN single point with band energies (12 atoms, 192 k-points, bands at 222 k-points): 29 s on 16 vCPUs (Intel Xeon).", "r²SCAN single point with density of states (12 atoms, 84 k-points, 672-point k-mesh for the density of states): 18 s on 16 vCPUs (Intel Xeon).", "r²SCAN+SOC single point with density of states (12 atoms, 84 k-points, 672-point k-mesh for the density of states): 84 s on 16 vCPUs (Intel Xeon).", "Together these used 82 vCPU-minutes."]}}